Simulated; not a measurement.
{"property": "core-level binding energies and their shifts (XPS)", "surface": "amorphous HfO₂ with 6.7 OH per nm²", "species": "SiMeCl3 (trichloro(methyl)silane), after a reaction on the surface. It is split into CH3Cl2Si (bonded to the surface's O) and Cl (bonded to the surface's Hf). Within the adsorbate 1 Si–Cl bond opened. Within the slab 1 O–H bond opened and 1 O–H bond formed.", "structure_from": "r²SCAN+rVV10 in our DFT code relaxed it, after a search with a learned potential. That search was for the whole adsorbate and met this product on the way, so other products may lie lower, and the barrier to it wasn't calculated. In that functional it lies at -2.03 eV from the clean slab and the free adsorbate.", "series": ["Core levels of the products of the adsorption of the methylchlorosilanes on amorphous HfO₂ with 6.7 OH per nm², changing the number of Cl", "Core levels of the products of the adsorption of SiMeCl3 on hydroxylated amorphous oxides, changing the oxide"], "slab": "The slab was cut from a glass that the learned potential PET-MAD-S 1.6 quenched from the melt, and that r²SCAN+rVV10 relaxed to zero stress. Its lower part is held, and carries three split water molecules. That potential placed the water, and annealed the slab, and r²SCAN+rVV10 then chose among several forms. Here its cell has 63 O, 28 Hf, 17 H, Si, C and 3 Cl in all, on 1.19 nm², which makes 0.84 of the added species per nm². This is one patch of 1.2 nm² of one glass, whose sites differ from each other and from other patches'.", "definition": "A binding energy is the energy that takes one electron out of that atom's core shell, with the other electrons relaxed and the nuclei held, as in the main line of an X-ray photoelectron spectrum (XPS). It counts from the clean face's vacuum level, with the substrate's own lines held where they are on the clean face, as spectra are aligned in practice. A measured spectrum counts from the sample's Fermi level, and so lies several eV lower, so it's the distances between the lines here, the substrate's included, that compare with one. A shift is this line less the other, so that a positive one is a higher binding energy. Its initial-state part is the change in the depth of the shell's Kohn–Sham level without a hole, and its final-state part is the rest, which is negative where the hole is better screened. Satellites, multiplets and vibrations are left out.", "method": "Plane-wave PAW DFT in VASP 6.6.1, in r²SCAN, HSE06 and PBEsol, all on that one structure, with a cutoff of 450 eV, real-space projectors, Gaussian smearing of 0.05 eV, the Γ point, and the Coulomb kernel cut off across the vacuum. The PAW files are O, Hf_sv_GW, H, Si_GW, C and Cl_GW. Each energy is the difference of two self-consistent total energies, with and without the hole (ΔSCF). The hole is spherical and has no spin, and the rest of the core is frozen. The runs have no spin. The electron leaves the slab. Our own classical correction turns the thin slab, with a hole in every cell, into a thick solid with one hole. It treats the hole as a charge in a layered dielectric (after Komsa and Pasquarello, Phys. Rev. Lett. 110, 095505, 2013), whose permittivity is the slab's own answer to a field in r²SCAN. With a hole the bands' fillings are held, with few or no empty bands, so VASP's warnings of too few bands and of their order are expected. The energy is minimised until a step gains under 3 meV, or for at most 16 steps (twice, if those still gain over 30), in PBEsol from the ground state's orbitals, and then in each other functional from the last one's. That aims at the state which grows out of the ground state, though where the hole pulls an empty level down, electrons can drift into it. Charges are Bader's, from critic2, and count the hole's own. They're only a rough guide to a shift, since a hole makes its atom's basin swell, and the border between two atoms of one element moves easily. So a species' gain of Bader electrons overstates what the hole draws from the slab, most of all where its atom is bonded to the surface. A bond here is a distance within about 0.4 Å of the sum of two covalent radii. For H that is 0.3 Å, so a line's fragment may be named without an H that bridges to the surface.", "scale": "The calculation gives only differences, so each functional is made to match one measured line of each element, which no shift depends on: Si 2p3/2 at 107.1 eV in SiH4 gas (our estimate from the 107.3 eV that Ozaki et al., 2016 give for Si 2p, which we take for the doublet's centre); Cl 2p3/2 at 207.39 eV in HCl gas (as given by Beach, 1985); C 1s at 290.84 eV in CH4 gas (as given by Wang and Chong, 2025); Hf 4f7/2 at 14.2 eV from the Fermi level in hafnium (as given by the X-Ray Data Booklet), with HSE06 made to match r²SCAN on HfCl4 gas instead; O 1s at 539.9 eV in H2O gas (as given by Ozaki et al., 2016). ", "known_errors": "Our lab check was on OH, water and small molecules on oxides, half of them on TiO₂. r²SCAN missed 14 measured shifts between two lines of one element in one sample by 0.30 eV on average, or 11% of their mean size (HSE06 by 0.31 eV and PBEsol by 0.29 eV), and by 1.1 at most, and had the right sign in 14 of the 14 of 0.2 eV or more. It missed 4 distances between lines of unlike elements by 0.34 eV on average, or 0.16% (HSE06 by 0.26 eV and PBEsol by 0.53 eV), and by 0.5 at most. That met our own marks. It had no case like this one, with such a species on this sort of substrate, so these values' errors may be larger. A transition metal's own line in a compound is less sure: r²SCAN missed 6 measured shifts of Ti, Cr, Fe and Co between gases by 0.45 eV on average, or 18% (HSE06 by 0.30 eV). The scale of Hf is set in a metallic crystal, and carries over to other materials less well. On such scales r²SCAN's binding energies of gases were off from measurements by -0.1 to +0.1 eV for Sn, -1.2 to -0.3 eV for Ti, -1.1 to -0.3 eV for Cr, +0.3 to +0.4 eV for Fe and +0.2 to +0.9 eV for Co (at most 0.3%), and no other element was tested. A distance between such a line and another element's has that error too, and shifts between like compounds should be surer. On the molecules by which we chose the PAW files, r²SCAN's shifts differed on average from those of all-electron PySCF, whose whole core relaxes, by 0.18 eV for Si (7%; 6 molecules; 0.11 eV in the final-state part alone), 0.09 eV for Cl (3%; 7 molecules; 0.03 eV in the final-state part alone), 0.05 eV for C (1%; 10 molecules; 0.03 eV in the final-state part alone), 0.04 eV for Hf (2%; 3 molecules; 0.25 eV in the final-state part alone) and 0.03 eV for O (2%; 8 molecules; 0.05 eV in the final-state part alone). In tests on a few insulators and semiconductors, a line moved by 0.03 eV on average and 0.16 at most with the holes twice as far apart, at the same coverage (21 holes, in PBEsol); by 0.03 eV on average and 0.10 at most with a thicker slab (9 holes, in PBEsol); by 0.01 eV on average and 0.08 at most with a finer k-mesh (15 holes, in PBEsol); by 0.03 eV on average and 0.13 at most with a cutoff of 600 eV and exact projectors (9 holes, in r²SCAN). Between our thin slabs of one compound, the distance of the substrate's own lines from each other varies by up to about 0.4 eV (0.7 in SrTiO₃). No shift of a surface species from a free molecule was checked against measurements, and such a one also has the error of the face's vacuum level. The lines are for this coverage, and include the field of the species in the other cells. In three PBEsol tests outside metals, a quarter of the coverage moved a line by 0.14 to 0.37 eV, or 14 to 27% of the species' change to the vacuum level. A line also depends on its structure: bonds 0.02 Å shorter moved one molecule's Hf 4f by 0.22 eV.", "substrate": {"about": "Its own lines are of a hole on one atom near the clean slab's middle, which is only 6 Å under its outermost atoms, moved by their initial-state shifts to the mean of that element's atoms there.", "binding_energy_eV": {"Hf 4f7/2": {"r²SCAN": 20.53, "HSE06": 20.5, "PBEsol": 20.19}, "O 1s": {"r²SCAN": 534.35, "HSE06": 534.35, "PBEsol": 534.51}}, "standard_deviation_of_those_atoms'_levels_in_r²SCAN_eV": {"Hf": 0.2, "O": 0.3}, "electronic_permittivity_in_the_slab's_middle_in_r²SCAN": 4.4, "change_of_the_vacuum_level_from_the_clean_face's_in_r²SCAN_eV": 0.32}, "lines": [{"line": "Si 2p3/2", "atom": "Si1", "which_is": "Si in CH3Cl2Si, bonded to C and 2 Cl, and to O of the surface", "atoms_like_it_with_itself": 1, "bond_lengths_ang": {"C": [1.83], "Cl": [2.07, 2.08], "surface O": [1.6]}, "height_over_the_clean_face's_outermost_heavy_atom_ang": 0.1, "binding_energy_eV": {"r²SCAN": 107.28, "HSE06": 107.37, "PBEsol": 107.1}, "shifts": [{"from": "free SiMeCl3's Si bonded to C and 3 Cl", "eV": {"r²SCAN": -1.87, "HSE06": -1.85, "PBEsol": -1.91}, "initial-state_part_in_r²SCAN_eV": -0.96, "final-state_part_in_r²SCAN_eV": -0.91}], "in_r²SCAN": {"bader_charge_without_and_with_the_hole_e": [2.94, 2.44], "species'_gain_of_bader_electrons_with_the_hole": 0.28, "correction_for_the_hole's_images_already_included_eV": 2.95}}, {"line": "Cl 2p3/2", "atom": "Cl2", "which_is": "Cl, bonded to Hf of the surface", "atoms_like_it_with_itself": 1, "bond_lengths_ang": {"surface Hf": [2.56]}, "height_over_the_clean_face's_outermost_heavy_atom_ang": -1.1, "binding_energy_eV": {"r²SCAN": 202.13, "HSE06": 202.13, "PBEsol": 202.15}, "shifts": [{"from": "free SiMeCl3's Cl bonded to Si", "eV": {"r²SCAN": -4.15, "HSE06": -4.15, "PBEsol": -4.11}, "initial-state_part_in_r²SCAN_eV": -2.65, "final-state_part_in_r²SCAN_eV": -1.5}], "in_r²SCAN": {"bader_charge_without_and_with_the_hole_e": [-0.76, 0.02], "species'_gain_of_bader_electrons_with_the_hole": 0.19, "correction_for_the_hole's_images_already_included_eV": 2.67}}, {"line": "C 1s", "atom": "C3", "which_is": "C in CH3Cl2Si, bonded to 3 H and Si", "atoms_like_it_with_itself": 1, "bond_lengths_ang": {"H": [1.09, 1.09, 1.09], "Si": [1.83]}, "height_over_the_clean_face's_outermost_heavy_atom_ang": -0.1, "binding_energy_eV": {"r²SCAN": 289.02, "HSE06": 289.08, "PBEsol": 289.01}, "shifts": [{"from": "free SiMeCl3's C bonded to 3 H and Si", "eV": {"r²SCAN": -1.87, "HSE06": -1.84, "PBEsol": -1.92}, "initial-state_part_in_r²SCAN_eV": -0.72, "final-state_part_in_r²SCAN_eV": -1.15}], "in_r²SCAN": {"bader_charge_without_and_with_the_hole_e": [-0.8, -1.44], "species'_gain_of_bader_electrons_with_the_hole": 0.12, "correction_for_the_hole's_images_already_included_eV": 2.9}}, {"line": "Cl 2p3/2", "atom": "Cl4", "which_is": "Cl in CH3Cl2Si, bonded to Si", "atoms_like_it_with_itself": 2, "bond_lengths_ang": {"Si": [2.07]}, "height_over_the_clean_face's_outermost_heavy_atom_ang": 1.6, "binding_energy_eV": {"r²SCAN": 204.86, "HSE06": 204.88, "PBEsol": 204.8}, "shifts": [{"from": "free SiMeCl3's Cl bonded to Si", "eV": {"r²SCAN": -1.42, "HSE06": -1.39, "PBEsol": -1.46}, "initial-state_part_in_r²SCAN_eV": -0.51, "final-state_part_in_r²SCAN_eV": -0.91}], "in_r²SCAN": {"bader_charge_without_and_with_the_hole_e": [-0.77, 0.03], "species'_gain_of_bader_electrons_with_the_hole": 0.12, "range_of_the_like_atoms'_initial-state_shifts_from_this_one_eV": [0.0, 0.07], "correction_for_the_hole's_images_already_included_eV": 3.1}}, {"line": "Hf 4f7/2", "atom": "Hf5", "which_is": "surface Hf bonded to 6 O, and to Cl of the species", "atoms_like_it_with_itself": 1, "bond_lengths_ang": {"O": [2.05, 2.07, 2.07, 2.13, 2.22, 2.41], "species Cl": [2.56]}, "height_over_the_clean_face's_outermost_heavy_atom_ang": -3.2, "binding_energy_eV": {"r²SCAN": 20.81, "HSE06": 20.8, "PBEsol": 20.44}, "shifts": [{"from": "the substrate's own line", "eV": {"r²SCAN": 0.29, "HSE06": 0.3, "PBEsol": 0.25}, "initial-state_part_in_r²SCAN_eV": 0.25, "final-state_part_in_r²SCAN_eV": 0.04}], "in_r²SCAN": {"bader_charge_without_and_with_the_hole_e": [2.63, 2.75], "correction_for_the_hole's_images_already_included_eV": 2.48}}, {"line": "O 1s", "atom": "O6", "which_is": "surface O bonded to Hf, and to Si of the species", "atoms_like_it_with_itself": 1, "bond_lengths_ang": {"Hf": [2.09], "species Si": [1.6]}, "hydrogen_bonds": ["accepted from O, 1.66 Å from the H"], "height_over_the_clean_face's_outermost_heavy_atom_ang": -1.1, "binding_energy_eV": {"r²SCAN": 535.96, "HSE06": 535.94, "PBEsol": 536.01}, "shifts": [{"from": "the substrate's own line", "eV": {"r²SCAN": 1.61, "HSE06": 1.59, "PBEsol": 1.49}, "initial-state_part_in_r²SCAN_eV": 0.86, "final-state_part_in_r²SCAN_eV": 0.75}], "in_r²SCAN": {"bader_charge_without_and_with_the_hole_e": [-1.5, -0.87], "correction_for_the_hole's_images_already_included_eV": 2.78}}, {"line": "O 1s", "atom": "O7", "which_is": "surface O bonded to 2 H and Hf", "atoms_like_it_with_itself": 1, "bond_lengths_ang": {"H": [0.96, 1.0], "Hf": [2.27]}, "hydrogen_bonds": ["donated to O, 1.66 Å from the H"], "height_over_the_clean_face's_outermost_heavy_atom_ang": -0.1, "binding_energy_eV": {"r²SCAN": 538.75, "HSE06": 538.78, "PBEsol": 538.6}, "shifts": [{"from": "the substrate's own line", "eV": {"r²SCAN": 4.4, "HSE06": 4.43, "PBEsol": 4.09}, "initial-state_part_in_r²SCAN_eV": 2.46, "final-state_part_in_r²SCAN_eV": 1.94}], "in_r²SCAN": {"bader_charge_without_and_with_the_hole_e": [-1.32, -0.84], "correction_for_the_hole's_images_already_included_eV": 2.83}}], "agreement_of_the_functionals": {"shifts_whose_sign_they_agree_on": 7, "shifts_whose_sign_they_disagree_on": 0, "their_mean_span": "0.11 eV, or 5% of the shifts' mean size"}, "clean_face's_top_atoms'_binding_energies_in_r²SCAN_eV": ["O bonded to H and 2 Hf, 2.6 Å deep: 535.39", "O bonded to H and 2 Hf, 1.3 Å deep: 536.52", "Hf bonded to 6 O, 3.3 Å deep: 20.79", "O bonded to H and Hf, 1.5 Å deep: 535.20", "Hf bonded to 7 O, 3.3 Å deep: 20.74", "O bonded to 3 Hf, 3.4 Å deep: 534.43", "O bonded to 4 Hf, 3.5 Å deep: 533.94", "O bonded to 4 Hf, 3.2 Å deep: 534.44"], "structure": {"about": "In Å, with z along the outward normal. The atoms with lines are numbered, and the rest of the species and the slab's nearest atoms follow.", "cell_ang": [[11.045, 0.0, 0.0], [-0.301, 10.819, 0.0], [0.0, 0.0, 25.0]], "atoms": ["Si1 0.00 0.00 0.00", "Cl2 0.40 4.58 -1.23", "C3 1.56 0.92 -0.25", "Cl4 0.31 -1.49 1.41", "Hf5 -0.21 3.24 -3.33", "O6 -0.70 -0.69 -1.27", "O7 -2.59 -2.24 -0.24", "H 2.33 0.28 -0.69", "H 1.93 1.28 0.72", "H 1.43 1.81 -0.88", "Cl -1.41 1.27 0.84", "H -2.13 -2.80 0.39", "H -1.89 -1.63 -0.61", "O -1.14 2.63 -5.05", "O 0.69 4.73 -4.44", "O 1.78 2.68 -3.32", "Hf -0.32 -1.17 -3.27", "O -1.87 2.78 -2.08", "O -1.66 4.88 -3.63", "Hf -3.65 -3.17 -2.01", "H -1.82 2.30 -1.25", "O 0.09 0.88 -3.70", "H -4.65 -0.91 -0.67", "O -2.00 -2.37 -2.88", "O -4.80 -1.41 -1.48", "O 1.70 -1.01 -3.01", "H -1.97 5.92 -0.93", "O -2.92 5.91 -1.15", "O 4.19 0.78 -2.77", "Hf 2.61 4.06 -4.67", "Hf 2.32 0.78 -3.89", "Hf -3.26 4.33 -2.58", "Hf -0.67 6.13 -5.03", "Hf -0.47 0.90 -5.85", "H -2.08 -2.80 -3.83"]}, "run_times": ["the ground state of a slab in VASP, in PBEsol and then r²SCAN and then HSE06, with its answer to a field (113 atoms): 2,172 s on 16 vCPUs (AMD EPYC).", "a core hole of a slab in VASP, in PBEsol and then r²SCAN and then HSE06, 7 runs (113 atoms): 1,227 to 1,878 s each on 16 vCPUs (AMD EPYC, Intel Xeon)."]}